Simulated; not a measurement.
{"material": "amorphous Si₃N₄", "defect": "I in place of N", "method": "These results are calculated by density functional theory, in the hybrid HSE06 unless a key names another functional. The film is modelled by 6 periodic cells, with no surface, which were chosen from 32 for a low energy, a wide gap and few dangling bonds. First learned NEP potentials quenched them from the melt at about 20 K/ps and a chosen density, with springs against gas molecules, and the learned PET-MAD-S 1.6 annealed those. r²SCAN then aged each by keeping whichever of over 100 local disturbances lowered it, and r²SCAN+rVV10 relaxed it to zero stress. Plain r²SCAN then relaxed its atoms once more. Each site is a random N atom of a cell. The film only relaxes about the defect, and isn't melted or annealed with it, so an impurity that was there during growth may be bonded otherwise. Our plane-wave PAW DFT code relaxed each charge at fixed volume and spin, first in r²SCAN (500 eV) from distorted starts and from the neighbouring charges' structures, and then in HSE06 (450 eV) from the best of those, at Γ. Spin–orbit coupling and zero-point motion are left out. Charged cells have Kumagai and Oba's correction, and vertical levels that of Gake et al., both in our own code, with the film's dielectric constants from perturbation theory in r²SCAN, at Γ in one to three of its cells. A carrier that is trapped away from the defect gets a point charge of its own, even in a neutral cell. Where such a neutral has one pair and no spin, the defect's point charge is shifted by the dipole of the ions' moves. With a distant carrier the correction is rough, and can be off by more than the error stated below.", "known_error": "In our tests, mostly on vacancies, H and main-group guests in oxides and nitrides, a site's thermodynamic level in HSE06 moved by 0.05 eV in VASP at the same structures (root mean square), by 0.2 in a cell four times as large, and by 0.2 with 60% more starts, which moved a mean of six sites by 0.1. Most hardly moved, and a few by 1 eV or more. Those starts moved HSE06's vertical levels by 0.4 eV, and formation energies in both HSE06 and r²SCAN by 0.2, apart from two sites in Si₃N₄. Where we compared them, HSE06's gaps of such cells lay from about 1.5 eV under measured ones (SiO₂ and AlN) to about 1 over (Nb₂O₅), so whether a level near an edge is in a real film's gap isn't settled.", "check_against_measurements": "We found no measured level of an identified defect in an amorphous nitride. In HSE06, eleven vertical levels in amorphous oxides were 0.9 eV from measured absorption, photoemission and detrapping energies (root mean square), which misses our bar of 0.6, though an absorption also has the attraction that these leave out. The error in a change was 1.2 eV, against 2.1 for predicting none. HSE06's thermodynamic levels in two silicate glasses failed against redox potentials in melts: under 80% of pairs were in order, and changes were worse than predicting none. A melt compensates each charge and these cells don't, and the errors follow the defect's charge, by about 1 eV for each unit.", "warnings": ["Some of these results are doubtful; see the notes after them."], "definitions": "A level is the Fermi level at which two relaxed charges are equal in energy, whatever barrier lies between them. A vertical level keeps the atoms of its first charge, and has no attraction between electron and hole. Each method's edges are its own highest filled and lowest empty levels of the same cell with nothing added. They can be tail states, and they and the film's own traps can lie on the miscoordinated atoms that a fast quench leaves. U is the level at which a charge gains an electron less that at which it loses one. It is given only at sites where every carrier is on or beside the defect, so its mean needn't be the difference of the mean levels. A carrier counts as spread if under about half of it lies in a sphere of 15 atoms' volume. So small a cell can't hold a shallow, hydrogen-like state. A state with no unpaired electron is spin-restricted. Each method has its own state of each charge, which is the lowest that it found before any correction, except that one with a spread carrier has to be 0.7 eV lower to count, and one with a carrier trapped elsewhere 0.5 eV. Charges that weren't tried can be lower, as the film itself can trap further carriers. A bond is any contact within 0.45 Å of the covalent radii's sum that no third atom bridges at over 80°. But two cations, or two anions, that have two N or O neighbours in common count as bonded only if they share a filled orbital near the gap. Formation energies have the Fermi level at the method's own valence edge, and exchange atoms with solid I₂ and N₂ molecules. They leave out what the glass itself gained, where undoing the defect shows a gain. An atom's spin or share is that in its Voronoi cell. Where a state lists contacts between the film's cations, two that have an N or O neighbour in common appear only if they share a filled orbital near the gap. A real bond can be missing from that list.", "charges_tried": ["+2", "+1", "0", "−1"], "site": "4 of 6", "place_angstrom": [0.16, 4.86, 8.09], "bonds_of_the_N_that_was_there_in_r2scan": "Si at 1.69, Si at 1.72, Si at 1.75 Å", "the_host_cells_atoms_by_number_of_bonds_in_r2scan": {"N": {"2": 3, "3": 56, "4": 5}, "Si": {"4": 46, "5": 2}}, "structure_before_relaxing_made_from_the_r2scan_host": {"lattice_angstrom": [[10.895, -0.11, -0.23], [-0.111, 10.593, 0.037], [-0.231, 0.037, 10.568]], "positions_angstrom": {"N1": [8.18, 4.23, 0.93], "N2": [6.52, 0.1, 9.46], "N3": [7.82, 9.2, 4.79], "N4": [3.16, 2.53, 0.58], "N5": [5.73, 0.32, 6.84], "N6": [5.23, 3.56, 2.25], "N7": [5.9, 0.13, 4.06], "N8": [1.57, 10.33, 7.78], "N9": [7.11, 6.58, 0.59], "N10": [5.29, 4.15, 7.15], "N11": [2.09, 9.65, 10.44], "N12": [7.27, 9.54, 2.02], "N13": [4.32, 7.58, 6.56], "N14": [3.23, 3.65, 5.17], "N15": [2.48, 4.24, 2.72], "N16": [7.47, 2.34, 8.16], "N17": [1.25, 0.19, 2.22], "N18": [9.86, 2.35, 6.88], "N19": [9.54, 6.27, 9.98], "N20": [8.59, 1.46, 0.4], "N21": [4.88, 6.47, 9.06], "N22": [1.02, 7.09, 6.51], "N23": [9.58, 3.28, 4.01], "N24": [4.81, 5.26, 4.49], "N25": [6.9, 1.74, 2.34], "N26": [1.92, 1.7, 6.45], "N27": [6.91, 8.38, 7.76], "N28": [8.71, 10.39, 7.96], "N29": [4.51, 9.2, 8.72], "N30": [4.66, 8.19, 0.63], "N31": [4.71, 6.1, 1.79], "N32": [8.92, 7.16, 2.11], "N33": [7.29, 5.13, 8.63], "N34": [2.18, 9.92, 4.8], "N35": [9.76, 3.53, 9.56], "N36": [10.87, 2.75, 1.55], "N37": [7.17, 5.26, 3.31], "N38": [8.37, 8.78, 10.25], "N39": [5.85, 2.62, 10.38], "N40": [7.79, 4.11, 5.99], "N41": [1.22, 1.8, 4.05], "N42": [1.27, 2.48, 8.97], "N43": [5.33, 8.03, 3.6], "N44": [9.33, 7.93, 6.5], "N45": [3.6, 4.05, 9.38], "N46": [-0.28, 8.82, 8.97], "N47": [2.66, 8.55, 2.48], "N48": [1.31, 4.8, 0.21], "N49": [10.42, 10.21, 5.78], "N50": [2.99, 6.85, 4.39], "N51": [9.47, 0.51, 3.03], "N52": [5.72, 2.46, 4.88], "N53": [2.82, 5.52, 7.28], "N54": [0.02, 5.5, 2.73], "N55": [2.38, 7.81, 8.79], "N56": [3.78, 1.49, 3.0], "N57": [8.13, 1.24, 5.53], "N58": [3.88, 1.31, 8.79], "N59": [9.49, 5.95, 4.81], "N60": [0.95, 4.51, 5.32], "N61": [0.29, 7.95, 4.06], "N62": [0.25, 8.2, 1.18], "N63": [6.75, 6.78, 5.57], "Si64": [7.53, 9.54, 8.91], "Si65": [2.08, 3.61, 10.06], "Si66": [6.29, 0.96, 5.51], "Si67": [5.5, 5.11, 2.94], "Si68": [5.27, 7.87, 7.98], "Si69": [10.62, 7.15, 2.35], "Si70": [8.03, 5.71, 1.96], "Si71": [4.94, 7.01, 5.02], "Si72": [5.34, 6.65, 0.23], "Si73": [1.35, 0.1, 6.06], "Si74": [7.65, 8.09, 6.18], "Si75": [7.79, 5.53, 4.99], "Si76": [4.2, 5.05, 8.19], "Si77": [5.13, 0.16, 8.33], "Si78": [10.46, 7.28, 5.35], "Si79": [6.63, 3.06, 1.33], "Si80": [-0.21, 3.17, 8.38], "Si81": [4.85, 3.74, 5.55], "Si82": [8.1, 0.59, 1.91], "Si83": [1.75, 2.88, 5.28], "Si84": [2.38, 0.58, 3.5], "Si85": [2.02, 8.28, 4.08], "Si86": [7.11, 1.65, 9.69], "Si87": [3.44, 8.7, 9.91], "Si88": [10.62, 5.05, 9.49], "Si89": [6.99, 3.97, 7.55], "Si90": [8.9, 2.9, 5.45], "Si91": [9.89, 9.35, 7.28], "Si92": [9.53, 2.9, 0.5], "Si93": [7.93, 5.56, 10.0], "Si94": [7.91, 8.21, 1.15], "Si95": [9.12, -0.08, 4.68], "Si96": [0.98, 4.37, 1.87], "Si97": [1.35, 9.15, 8.96], "Si98": [4.19, 7.75, 2.26], "Si99": [2.68, 7.22, 7.19], "Si100": [3.54, 2.98, 2.14], "Si101": [11.0, 1.32, 2.58], "Si102": [2.93, 5.1, 4.26], "Si103": [5.48, 1.63, 3.37], "Si104": [6.51, 9.3, 3.63], "Si105": [1.56, 9.36, 1.39], "Si106": [1.18, 5.39, 6.84], "Si107": [2.27, 1.35, 8.1], "Si108": [10.42, 4.69, 4.07], "Si109": [8.53, 1.32, 7.27], "Si110": [9.9, 7.98, 10.1], "Si111": [4.21, 2.55, 9.93], "I112": [0.16, 4.86, 8.09]}}, "gap_in_hse06_ev": 4.14, "gap_in_r2scan_ev": 3.26, "levels": [{"charges": "+2/+1", "above_valence_edge_in_hse06_ev": 2.46, "below_conduction_edge_in_hse06_ev": 1.67, "above_valence_edge_in_r2scan_ev": 1.75, "notes_on_hse06": ["Here a carrier lies mainly on the film's atoms beyond the defect's first neighbours at charge +1, in a trap that the film has anyway or that the defect made."]}, {"charges": "+1/0", "above_valence_edge_in_hse06_ev": 1.43, "below_conduction_edge_in_hse06_ev": 2.71, "above_valence_edge_in_r2scan_ev": 0.75, "notes_on_hse06": ["Here a carrier lies mainly on the film's atoms beyond the defect's first neighbours at charge +1, in a trap that the film has anyway or that the defect made."]}, {"charges": "0/−1", "above_valence_edge_in_hse06_ev": null, "below_conduction_edge_in_hse06_ev": null, "notes_on_hse06": ["Here there is no value, as our model of point charges can't reliably place the carriers of charge −1."]}, {"charges": "+2/0", "above_valence_edge_in_hse06_ev": 1.95, "below_conduction_edge_in_hse06_ev": 2.19, "above_valence_edge_in_r2scan_ev": 1.25}], "vertical_levels": [{"from_charge": "0", "to_charge": "−1", "above_valence_edge_in_hse06_ev": 4.08, "below_conduction_edge_in_hse06_ev": 0.06}], "states_in_hse06": [{"charge": "+2", "unpaired_electrons": 0, "lowest_of_the_charges_tried_at_fermi_levels": "unknown, as one charge has no reliable energy", "formation_energy_in_r2scan_ev": 4.7, "correction_included_in_hse06_ev": 1.16, "bonds_of_the_added_I": "Si at 2.34, Si at 2.56, Si at 2.92 Å", "unpaired_electrons_tried_in_either_method": [0], "starts": {"HSE06": 2, "r²SCAN": 9}, "largest_force_ev_per_angstrom": 0.022, "relaxed_positions_of_atoms_that_moved_over_0.15_angstrom": {"N4": [3.2, 2.49, 0.44], "N5": [6.26, 0.47, 6.99], "N15": [2.53, 4.11, 2.56], "N18": [9.7, 2.23, 6.94], "N19": [9.45, 6.25, 10.21], "N22": [1.3, 7.47, 6.13], "N50": [2.58, 6.49, 4.32], "N53": [2.85, 5.68, 7.17], "N58": [3.96, 1.37, 8.64], "N61": [0.2, 8.03, 3.94], "Si71": [5.24, 6.99, 5.09], "Si78": [10.45, 7.42, 5.23], "Si80": [-0.35, 2.98, 8.44], "Si85": [1.92, 8.21, 4.22], "Si88": [10.53, 5.03, 9.79], "Si99": [2.74, 7.4, 7.22], "Si100": [3.59, 2.87, 2.0], "Si102": [3.16, 4.99, 3.88], "Si106": [1.88, 5.75, 5.78], "Si109": [8.17, 1.2, 7.25], "I112": [-0.29, 5.43, 7.7]}}, {"charge": "+1", "unpaired_electrons": 1, "carriers": "some trapped elsewhere in the film", "lowest_of_the_charges_tried_at_fermi_levels": "unknown, as one charge has no reliable energy", "formation_energy_in_r2scan_ev": 6.44, "correction_included_in_hse06_ev": 0.65, "bonds_of_the_added_I": "Si at 2.34, Si at 2.55, Si at 2.94 Å", "atoms_with_most_spin": [{"atom": "Si79", "spin": 0.34, "from_the_added_atom_angstrom": 6.7, "bonds": "N at 1.70, N at 1.71, N at 1.79 Å"}, {"atom": "N1", "spin": 0.14, "from_the_added_atom_angstrom": 4.8, "bonds": "Si at 1.75, Si at 1.80, Si at 1.85 Å"}, {"atom": "Si67", "spin": 0.13, "from_the_added_atom_angstrom": 6.8, "bonds": "N at 1.72, N at 1.74, N at 1.76, N at 1.76 Å"}, {"atom": "N6", "spin": 0.12, "from_the_added_atom_angstrom": 7.6, "bonds": "Si at 1.75, Si at 1.76, Si at 1.79, Si at 2.01 Å"}], "other_minima": [{"uncorrected_energy_over_this_in_hse06_ev": 0.42, "unpaired_electrons": 1}, {"uncorrected_energy_over_this_in_hse06_ev": 0.49, "unpaired_electrons": 1}], "unpaired_electrons_tried_in_either_method": [1], "starts": {"HSE06": 5, "r²SCAN": 20}, "largest_force_ev_per_angstrom": 0.036, "relaxed_positions_of_atoms_that_moved_over_0.15_angstrom": {"N1": [8.41, 4.33, 0.86], "N4": [3.17, 2.46, 0.44], "N5": [6.26, 0.45, 7.0], "N6": [5.03, 3.38, 2.45], "N14": [3.21, 3.79, 5.09], "N15": [2.46, 4.04, 2.59], "N18": [9.69, 2.21, 6.94], "N22": [1.34, 7.42, 6.08], "N47": [2.68, 8.44, 2.58], "N50": [2.62, 6.46, 4.29], "N52": [5.57, 2.39, 4.93], "N53": [2.87, 5.65, 7.16], "N56": [3.71, 1.31, 2.94], "N58": [3.97, 1.36, 8.65], "N61": [0.2, 8.01, 3.94], "N63": [6.91, 6.75, 5.6], "Si67": [5.65, 4.98, 2.83], "Si71": [5.27, 6.96, 5.06], "Si78": [10.47, 7.39, 5.23], "Si79": [6.47, 3.11, 1.43], "Si80": [-0.33, 2.97, 8.41], "Si85": [1.92, 8.16, 4.23], "Si88": [10.55, 5.04, 9.76], "Si99": [2.76, 7.37, 7.2], "Si100": [3.45, 2.75, 2.05], "Si102": [3.23, 4.97, 3.8], "Si106": [1.96, 5.67, 5.73], "Si109": [8.14, 1.2, 7.26], "I112": [-0.24, 5.41, 7.67]}}, {"charge": "0", "unpaired_electrons": 0, "carriers": "on or beside the defect", "lowest_of_the_charges_tried_at_fermi_levels": "unknown, as one charge has no reliable energy", "formation_energy_in_r2scan_ev": 7.19, "bonds_of_the_added_I": "Si at 2.39, Si at 2.69, Si at 2.69 Å", "shortest_new_or_shortened_unbridged_contacts_between_the_films_cations": ["Si83–Si106 at 2.18 Å"], "other_minima": [{"uncorrected_energy_over_this_in_hse06_ev": -0.1, "unpaired_electrons": 0, "carriers": "some trapped elsewhere in the film"}], "unpaired_electrons_tried_in_either_method": [0, 2], "starts": {"HSE06": 2, "r²SCAN": 28}, "largest_force_ev_per_angstrom": 0.041, "relaxed_positions_of_atoms_that_moved_over_0.15_angstrom": {"N5": [6.23, 0.48, 6.99], "N8": [1.41, 10.32, 7.87], "N14": [3.1, 3.75, 5.25], "N18": [9.71, 2.2, 7.0], "N19": [9.45, 6.23, 10.18], "N22": [1.33, 7.84, 6.09], "N23": [9.92, 3.35, 4.27], "N26": [2.29, 1.38, 6.4], "N50": [3.19, 6.91, 4.1], "N54": [-0.08, 5.51, 2.56], "N60": [1.21, 5.29, 4.88], "N61": [0.26, 8.0, 3.89], "Si73": [1.44, -0.13, 6.07], "Si78": [10.56, 7.42, 5.22], "Si80": [-0.32, 2.93, 8.48], "Si83": [1.74, 2.6, 5.43], "Si88": [10.54, 5.03, 9.77], "Si98": [4.08, 7.68, 2.39], "Si102": [2.81, 5.18, 4.12], "Si106": [1.78, 4.58, 6.34], "Si108": [10.54, 4.87, 4.03], "Si109": [8.17, 1.2, 7.25], "I112": [-0.39, 5.49, 7.64]}}, {"charge": "−1", "unpaired_electrons": 1, "carriers": "some trapped elsewhere in the film", "lowest_of_the_charges_tried_at_fermi_levels": "unknown, as one charge has no reliable energy", "bonds_of_the_added_I": "Si at 2.35, Si at 2.50 Å", "shortest_new_or_shortened_unbridged_contacts_between_the_films_cations": ["Si67–Si79 at 2.30 Å"], "atoms_with_most_spin": [{"atom": "Si72", "spin": 0.58, "from_the_added_atom_angstrom": 6.0, "bonds": "N at 1.76, N at 1.76, N at 1.82 Å"}], "trapped_pairs": [{"what": "a pair of electrons", "mainly_on": [{"atom": "Si79", "share": 0.23, "from_the_added_atom_angstrom": 6.9, "bonds": "N at 1.73, N at 1.75, N at 1.81, Si at 2.30 Å"}, {"atom": "Si67", "share": 0.13, "from_the_added_atom_angstrom": 6.9, "bonds": "N at 1.73, N at 1.78, N at 1.82, N at 1.83, Si at 2.30 Å"}, {"atom": "N1", "share": 0.11, "from_the_added_atom_angstrom": 4.7, "bonds": "Si at 1.74, Si at 1.76, Si at 1.81 Å"}, {"atom": "N6", "share": 0.1, "from_the_added_atom_angstrom": 7.5, "bonds": "Si at 1.72, Si at 1.81, Si at 1.82, Si at 1.92 Å"}]}], "other_minima": [{"uncorrected_energy_over_this_in_hse06_ev": 0.35, "unpaired_electrons": 1}, {"uncorrected_energy_over_this_in_hse06_ev": 0.87, "unpaired_electrons": 1, "carriers": "on or beside the defect"}, {"uncorrected_energy_over_this_in_hse06_ev": 1.26, "unpaired_electrons": 1, "carriers": "on or beside the defect"}], "unpaired_electrons_tried_in_either_method": [1], "starts": {"HSE06": 5, "r²SCAN": 28}, "largest_force_ev_per_angstrom": 0.014, "relaxed_positions_of_atoms_that_moved_over_0.15_angstrom": {"N1": [8.56, 4.4, 0.83], "N6": [4.93, 3.33, 2.56], "N11": [2.18, 9.48, 10.51], "N13": [4.41, 7.65, 6.4], "N14": [3.2, 3.81, 5.08], "N15": [2.37, 3.96, 2.65], "N17": [1.2, 0.05, 2.18], "N21": [4.92, 6.5, 8.84], "N22": [1.33, 7.69, 6.08], "N24": [5.02, 5.25, 4.53], "N30": [4.59, 7.78, 0.61], "N31": [4.36, 5.88, 2.25], "N37": [7.34, 5.23, 3.42], "N41": [1.19, 1.66, 4.01], "N47": [2.68, 8.39, 2.62], "N50": [2.56, 6.37, 4.35], "N52": [5.58, 2.39, 4.94], "N53": [2.9, 5.63, 7.1], "N56": [3.7, 1.25, 2.94], "N60": [0.86, 4.3, 5.3], "N61": [0.17, 8.02, 3.93], "N63": [6.95, 6.78, 5.65], "Si67": [5.72, 4.93, 2.87], "Si71": [5.32, 6.94, 5.06], "Si72": [5.38, 6.32, 0.02], "Si75": [7.94, 5.51, 5.04], "Si78": [10.54, 7.41, 5.27], "Si79": [6.35, 3.25, 1.43], "Si83": [1.75, 2.81, 5.13], "Si84": [2.32, 0.4, 3.48], "Si85": [1.89, 8.11, 4.3], "Si87": [3.49, 8.51, 9.89], "Si88": [10.53, 5.05, 9.78], "Si96": [0.89, 4.24, 1.91], "Si99": [2.72, 7.34, 7.07], "Si100": [3.39, 2.71, 2.1], "Si102": [3.37, 5.14, 3.48], "Si105": [1.61, 9.19, 1.46], "Si106": [2.26, 5.23, 5.61], "I112": [-0.06, 5.46, 7.7]}}], "notes_on_the_results": {"warnings": ["In Si₃N₄, in both HSE06 and r²SCAN, a longer search lowered a few sites of defects in place of N by 2 eV or more, as the network rebonded about them, so these formation energies are the least settled."]}}